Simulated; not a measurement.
{"formula": "VGe2", "space_group": "I4/mcm", "property": "magnetic ground state among collinear orders", "method": {"name": "r²SCAN", "program": "dft", "known_error": "On metals of V to Ni other than oxides and halides in our tests, it told rightly whether a magnet has a net moment or is an antiferromagnet in 82 of 96, made strong magnets' net moments 14% too large on average, and gave moments to 13 of 22 that have no magnetic order. Its competing phases and elements may have used any of our builds. Put on one zero, their energies agreed within 0.13 meV per atom in nine of ten, but about one magnetic run in fifty ended in another state."}, "notes": ["The moments are spins alone, and a site's is that within a sphere whose radius is about 0.4 of its atom's shortest bond.", "Plain r²SCAN's moments in the antiferromagnetic metals that we tested were about right where the measured ones are large, but 1 to 2 μB too high where those are about 2 μB or less. Plain r²SCAN also gives moments, small or large, to many metals that have no magnetic order."], "caution": "Some of these results are doubtful; see the notes after them.", "structure": {"cell": {"a": 6.149, "c": 5.068}, "sites": [["V", "4a", 0, 0, 0.25], ["Ge", "8h", 0.1573, 0.6573, 0]], "relaxed_in": "r²SCAN", "starting_structure": "a calculated one from the Alexandria database"}, "values": {"magnetic_order": "antiferromagnetic", "kind_of_order_is_decided_in_this_method": true, "net_moment_μB_per_formula_unit": 0.0, "site_moments_μB": {"V": [1.34, -1.34]}, "list_of_orders": [{"order": "the ground state's order (spins opposed in all of the V–V pairs at 2.53 Å and none at 4.35 Å)", "energy_meV_per_magnetic_atom": -66}, {"order": "spins opposed in none of the V–V pairs at 2.53 Å and all at 4.35 Å (0.3 μB on V)", "energy_meV_per_magnetic_atom": -4.1}, {"order": "spins opposed in all of the V–V pairs at 2.53 Å and all at 4.35 Å (0.7 μB on V)", "energy_meV_per_magnetic_atom": -3.9}, {"order": "spins opposed in none of the V–V pairs at 2.53 Å and half at 4.35 Å (0.3 μB on V)", "energy_meV_per_magnetic_atom": -1.1}, {"order": "parallel spins (0.1 μB on V)", "energy_meV_per_magnetic_atom": 0}]}, "ground_state": {"method": "r²SCAN", "program": "dft", "energy_above_hull_meV_per_atom": 157}, "notes_on_the_results": {"notes": ["By their coarse meshes of k-points, the list's energies can be several meV off.", "Another structure of this formula, one from the Materials Project in space group P6_222, lies 62 meV per atom below the crystal.", "Spins are opposed in all of the V–V pairs at 2.53 Å. The spins form alternating (001) layers, 2.5 Å apart. Only some starts reach its moments, and DFT often gives such a metal moments that the real one lacks, so this one's may not be real.", "This is the lowest state found from 16 collinear starts. The list's distances and energies, per V, are from rougher runs with fewer k-points, on one structure close to the final one. With the two compared states relaxed and with the full k-points, this state lies 46 meV per V below the state without moments."]}}